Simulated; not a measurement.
{"formula": "SrBiNpO6", "space_group": "P-31c", "property": "band gap", "method": {"name": "HSE06, without phonons or spin–orbit coupling, but for the values that name the coupling", "program": "dft", "known_error": "In our three tests on gaps that end in an empty f level, HSE06 without spin–orbit coupling lay 0 to 1.1 eV above the measured optical gap."}, "notes": ["The change that spin–orbit coupling makes to the gap is from HSE06 made self-consistent with it."], "structure": {"cell": {"a": 5.902, "c": 9.929}, "sites": [["Sr", "2b", 0, 0, 0], ["Bi", "2c", "1/3", "2/3", 0.25], ["Np", "2d", "2/3", "1/3", 0.25], ["O", "12i", 0.04, 0.383, 0.6402]], "relaxed_in": "r²SCAN", "starting_structure": "a calculated one from the Alexandria database"}, "values": {"band_gap_eV": 2.88, "gap_type": "indirect, but nearly direct", "valence_top_at": "M", "conduction_bottom_at": "Γ", "least_direct_gap_eV": 2.9, "least_direct_gap_at": "M", "band_gap_with_spin_orbit_eV": 2.57, "gap_type_with_spin_orbit": "direct, or nearly so", "least_direct_gap_with_spin_orbit_eV": 2.57}, "ground_state": {"method": "r²SCAN", "program": "dft", "energy_above_hull_meV_per_atom": 114, "band_gap_eV": 1.38, "band_gap_with_spin_orbit_eV": 1.16, "magnetic_order": "none"}, "notes_on_the_results": {"notes": ["The coupling changes the ground state's gap by at most a third, and on average narrows its direct gaps by under a third of the least one, so the bands are taken not to be inverted by it."]}, "run_times": {"this_property": ["HSE06 single point with band energies (18 atoms, 75 k-points, bands at 3 k-points): 99 s on 16 vCPUs (AMD EPYC).", "HSE06 single point, 2 runs (18 atoms): 34 s (32 k-points) and 38 s (24 k-points) on 16 vCPUs.", "HSE06+SOC single point with band energies (18 atoms, 32 k-points, bands at 1 k-point): 4.7 min on 32 vCPUs (AMD EPYC).", "Together these used 3.3 vCPU-hours."]}}